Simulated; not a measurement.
{"formula": "AgW6Te6", "space_group": "C2/m", "property": "relaxed structure and formation energy", "method": {"name": "r²SCAN+rVV10", "program": "our DFT code", "known_error": "On layered crystals in our tests, it missed measured formation enthalpies by 0.08 eV per atom and volumes by 1.9% on average. Its competing phases and elements may have used any of our builds. Put on one zero, their energies agreed within 0.13 meV per atom in nine of ten, but about one magnetic run in fifty ended in another state."}, "notes": ["A learned potential took the relaxation's first steps, and DFT finished it. No distortion of lower symmetry was looked for, except any that an order of spins or orbitals brings, so the crystal may be unstable against one.", "The values with spin–orbit coupling rest on a further run, with no atom moved. All the others leave it out. In our tests on six compounds, our DFT code and VASP differed by 0.01 eV per atom on average in the coupling's effect on the formation energy.", "The hull is built from a list of measured and predicted phases of these elements, in the same method. Most of those were relaxed by a learned potential and then loosely by DFT, which in a few left the potential's cell as it was.", "In our tests the cohesive energies of 22 transition metals missed by 0.4 eV per atom on average, and a compound carries its elements' errors in proportion.", "The states at the Fermi level are averaged over about 0.1 eV.", "A label such as W1 counts that element's sites, in the structure's order.", "The formation energy is relative to fcc Ag, bcc W and trigonal Te.", "Our list of phases has no other structure of this formula, so none was compared."], "values": {"formation_energy_eV_per_atom": -0.039, "energy_above_hull_meV_per_atom": 43, "cohesive_energy_eV_per_atom": 5.31, "band_gap_eV": 0.0, "states_at_fermi_level_per_eV_per_atom": 0.24, "unenhanced_sommerfeld_coefficient_mJ_per_K2_per_mol_of_atoms": 0.58, "density_g_per_cm3": 9.94, "volume_Å3_per_atom": 25.41, "magnetic_order": "none", "formation_energy_with_spin_orbit_eV_per_atom": -0.015, "band_gap_with_spin_orbit_eV": 0.0, "states_at_fermi_level_with_spin_orbit_per_eV_per_atom": 0.3, "dimensions_of_bonding": 2, "is_polar": false, "nearest_neighbours_Å": {"W–W": 2.64, "W–Te": 2.83, "Ag–Te": 2.89}, "neighbours": {"Ag": "6 Te (2 at 2.89 and 4 at 3.09 Å) and 2 W at 3.24 Å [AgTe₆ octahedron, angles 85 to 95°]", "W1": "6 W at 2.64 to 2.75 Å, 4 Te (1 at 2.85, 2 at 2.89 and 1 at 2.90 Å) and 1 Ag at 3.24 Å", "W2 and W3": "6 W at 2.64 to 2.75 Å and 4 Te at 2.83 to 2.91 Å", "Te1": "4 W (1 at 2.84, 1 at 2.85 and 2 at 2.86 Å)", "Te2": "4 W (1 at 2.85 and 3 at 2.90 Å) and 1 Ag at 2.89 Å", "Te3": "4 W (1 at 2.83, 2 at 2.89 and 1 at 2.91 Å) and 2 Ag at 3.09 Å"}, "lowest_mixture_of_other_formulas": [{"formula": "WTe2", "space_group": "Pmn2_1", "share_of_atoms": 0.635, "formation_energy_eV_per_atom": -0.115, "structure_is_from": "the Materials Project"}, {"formula": "W", "share_of_atoms": 0.25}, {"formula": "Ag2Te", "space_group": "P2_1/c", "share_of_atoms": 0.115, "formation_energy_eV_per_atom": -0.081, "structure_is_from": "the Materials Project"}], "energy_above_that_mixture_meV_per_atom": 43}, "structure": {"cell": {"a": 17.842, "b": 4.547, "c": 9.358, "beta": 119.54}, "sites": [["Ag", "2a", 0, 0, 0], ["W", "4i", 0.1534, 0, 0.3793], ["W", "4i", 0.284, 0, 0.6852], ["W", "4i", 0.3137, 0, 0.4342], ["Te", "4i", 0.1149, 0, 0.6409], ["Te", "4i", 0.1809, 0, 0.0986], ["Te", "4i", 0.4611, 0, 0.7501]], "relaxed_in": "r²SCAN+rVV10", "before_relaxation": {"source": "a guess, made by putting other elements into another crystal's structure, and relaxing or resizing it with learned potentials", "space_group": "C2/m", "cell": {"a": 18.336, "b": 4.543, "c": 9.602, "beta": 120.89}, "sites": [["Ag", "2a", 0, 0, 0], ["W", "4i", 0.1535, 0, 0.381], ["W", "4i", 0.2866, 0, 0.6837], ["W", "4i", 0.31, 0, 0.434], ["Te", "4i", 0.1221, 0, 0.6423], ["Te", "4i", 0.1759, 0, 0.1018], ["Te", "4i", 0.459, 0, 0.744]]}}, "notes_on_the_results": {"notes": ["Through its 6 Te, Ag shares faces with 2 W, edges with 2 Ag and 4 W, and corners with 10 W. Through its 4 Te, W1 shares a face with 1 Ag, edges with 4 W, and corners with 2 Ag and 4 W (W–Te–W 55 to 104°). Through its 4 Te, W2 shares edges with 2 Ag and 4 W, and corners with 4 W (W–Te–W 55 to 103°). Through its 4 Te, W3 shares edges with 4 W, and corners with 3 Ag and 4 W (W–Te–W 55 to 105°).", "The strongest bonds, judged by their lengths, form layers, and the shortest contact between those is Te–Te at 3.62 Å.", "No lower state came from starting with parallel spins."]}, "run_times": {"relaxation_and_ground_state": ["The learned potential PET-MAD, first guess at the structure, which DFT may not use (13 atoms): 11 s on 4 vCPUs (AMD EPYC).", "Our DFT code, r²SCAN+rVV10 single point (13 atoms, 36 k-points, spin-polarised): 45 s on 4 vCPUs (Intel Xeon).", "Our DFT code, r²SCAN+rVV10 single point, 3 runs (13 atoms, 108 k-points, light settings): from 8 s to 12 s (spin-polarised) on 16 vCPUs, summing to 31 s.", "Our DFT code, r²SCAN+rVV10 relaxation, 2 runs (13 atoms): 26 s (120 k-points, 8 steps) and 27 s (288 k-points, 4 steps) on 16 vCPUs (AMD EPYC).", "Our DFT code, r²SCAN+rVV10 single point with band energies (13 atoms, 135 k-points, bands at 225 k-points): 34 s on 16 vCPUs (AMD EPYC).", "Our DFT code, r²SCAN+rVV10 single point with density of states (13 atoms, 60 k-points, 480-point k-mesh for the density of states): 13 s on 16 vCPUs (AMD EPYC).", "Our DFT code, r²SCAN+rVV10+SOC single point with density of states (13 atoms, 60 k-points, 480-point k-mesh for the density of states): 49 s on 16 vCPUs (AMD EPYC).", "Together these used 52 vCPU-minutes."]}}